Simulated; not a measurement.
{"formula": "Ga3BN4", "space_group": "Cm", "property": "lattice thermal conductivity", "of": {"temperature_K": 300}, "method": {"name": "harmonic phonons by finite displacements in r²SCAN", "program": "Our DFT code for the forces and phonopy 4.13 for the interpolation, with our own scripts for the force constants and sums", "known_error": "In our tests of r²SCAN, 11 of 136 crystals with a measured structure had an imaginary mode, and in 7 crystals whose lowest mode was at 20i to 73i cm⁻¹, VASP's lay within 9 cm⁻¹ of it."}, "notes": ["Wavevectors q are in the reciprocal axes of the conventional cell.", "The remaining notes are on the crystal's structure and ground state.", "The gap in r²SCAN is typically 20 to 30% too narrow, by our tests."], "caution": "Some of these results are doubtful; see the notes after them.", "structure": {"cell": {"a": 11.122, "b": 3.045, "c": 5.264, "beta": 117}, "sites": [["Ga", "2a", 0, 0, 0], ["Ga", "2a", 0.2404, 0, 0.5795], ["Ga", "2a", 0.4822, 0, 0.4809], ["B", "2a", 0.7351, 0, 0.0501], ["N", "2a", 0.0517, 0, 0.3894], ["N", "2a", 0.2871, 0, 0.256], ["N", "2a", 0.5748, 0, 0.8993], ["N", "2a", 0.8011, 0, 0.8373]], "relaxed_in": "r²SCAN", "starting_structure": "an ordered model of a disordered alloy, made by putting other elements into a structure from the Materials Project or the Crystallography Open Database and relaxing it with the learned potential PET-OMat"}, "values": {"conductivity_W_per_m_K": null}, "ground_state": {"method": "r²SCAN", "program": "our DFT code", "energy_above_hull_meV_per_atom": 271, "magnetic_order": "none"}, "notes_on_the_results": {"notes": ["No conductivity was calculated, since the Boltzmann equation needs every phonon to be real.", "There are imaginary modes at 5 of the 12 wavevectors that were calculated. The lowest calculated mode is 214i cm⁻¹ at q = (0, 0, 1/2). It has 43% of its kinetic energy on N, 42% on B and 15% on Ga, and moves the atoms mostly along b. B moves furthest. So the crystal would distort at 0 K, unless zero-point motion prevents it. Heat can make such a structure stable, which harmonic phonons can't show.", "The remaining notes are on the crystal's structure and ground state.", "Another structure of this formula, one from the Materials Project in space group P-43m, lies 45 meV per atom below the crystal."]}, "run_times": {"this_property": ["Our DFT code, r²SCAN single point, 131 runs: from 9 s (8 atoms, 192 k-points) to 30 s (16 atoms, 96 k-points) on 4 vCPUs, summing to 40 min.", "Our DFT code, r²SCAN single point, 108 runs: from 7 s (24 atoms, 64 k-points) to 31 s (48 atoms, 32 k-points) on 16 vCPUs, summing to 32 min.", "Our DFT code, r²SCAN DFPT permittivity and Born charges with their ground state (8 atoms, 200 k-points, further k-points of its own for the field's response): 3 s on one H100 GPU.", "phonopy, phonon spectrum and thermal properties from given force constants (8 atoms): 5 s on 4 vCPUs (Intel Xeon).", "phonopy, phonon density of states from given force constants (8 atoms): 3 s on 4 vCPUs (Intel Xeon).", "Together these used 11 vCPU-hours and 3 s of an H100."]}}